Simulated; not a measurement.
{"formula": "SrCF", "space_group": "C2/m", "property": "point defect", "of": {"defect": "interstitial H"}, "method": {"name": "DD-RSH-CAM supercell at one k-point, with the atoms held where r²SCAN left them after a search in PBEsol, and corrected for its size", "program": "VASP 6.6.1, with our DFT code for the band gap and the permittivities, and pydefect 0.10.1 for the correction", "known_error": "Hydrogen's levels were 0.13 eV from measured ones on average in eight semiconductors, though in wide gaps it came out deep where a shallow state is also seen."}, "notes": ["Charges from +1 to −1 were calculated, in a supercell of 48 atoms whose images lie 9.7 Å apart. There, at one mean-value k-point, away from Γ, VASP relaxed twelve defect structures with PBEsol, and then, with r²SCAN, the best at each charge that the defect held. A relaxation stops, often at its first step in the second functional, once it is predicted to gain under 4 meV more in the first or 8 meV in the second, and that gain is counted. One that runs out of steps may have up to 50 meV left. The size correction (after Kumagai and Oba) uses a static permittivity of 7.3 to 7.4 by axis.", "Only its likeliest places were calculated, so a lower one may have been missed. Only the nearest neighbours are listed, so longer bonds may be left out.", "In our tests on seven alkali halides, DD-RSH-CAM's gap was within 0.45 eV of the measured one in five, and 0.8 and 1.3 eV too wide in the two fluorides. So this gap may be too wide, and levels may lie nearer one edge or both than is given.", "The remaining notes are on the crystal's structure and ground state.", "The gap in r²SCAN is typically 20 to 30% too narrow, by our tests."], "caution": "Some of these results are doubtful; see the notes after them.", "structure": {"cell": {"a": 7.198, "b": 4.097, "c": 7.235, "beta": 95.52}, "sites": [["Sr", "4i", 0.1469, 0, 0.2676], ["C", "4i", 0.453, 0, 0.0682], ["F", "4i", 0.1775, 0, 0.613]], "relaxed_in": "r²SCAN", "starting_structure": "a calculated one from the Alexandria database"}, "values": {"host_band_gap_eV": 7.07, "stable_charges": [1, -1], "transition_levels": [{"charges": "+1/-1", "above_valence_band_eV": 4.67, "below_conduction_band_eV": 2.4}]}, "ground_state": {"method": "r²SCAN", "program": "our DFT code", "energy_above_hull_meV_per_atom": 16, "magnetic_order": "none"}, "notes_on_the_results": {"notes": ["VASP then ran DD-RSH-CAM on three of the defect's structures and on the perfect cell, with the atoms held. Those are the states that were stable in r²SCAN or might become so, and the hybrid hasn't tested any other charge. The valence-band top is the perfect cell's highest level, moved by r²SCAN's step from its k-point to the true top, and the gap of 7.1 eV is DD-RSH-CAM's by our DFT code. DD-RSH-CAM's share of exact exchange falls from 100% at short range to 37% at long range, which is the inverse of the crystal's electronic permittivity, and is half way between at 0.3 Å.", "As the Fermi level rises through the gap, the defect's charge goes from +1 to −1. (+1/−1) lies 4.67 eV above the valence-band top and 2.40 eV below the conduction-band bottom. It takes more than one electron at once (negative U), and there the charge 0 lies 0.35 eV higher.", "Counting from the valence-band top, the study from r²SCAN's energies, in HSE06's gap of 5.0 eV, has (+1/−1) at 3.29 eV. That puts (+1/−1) 1.72 eV below HSE06's conduction-band bottom.", "At a charge of +1, it has 1 C at 1.11 Å. At a charge of −1, it has 6 F at 2.67 to 2.71 Å, 6 Sr at 2.74 to 2.81 Å and 2 C at 3.19 to 3.22 Å.", "At a charge of +1, DD-RSH-CAM leaves a force of 0.8 eV/Å, net of any in the perfect cell, on an atom, so that state might gain up to some tenths of an eV by relaxing."]}, "run_times": {"this_property": ["Our DFT code, r²SCAN DFPT permittivity and Born charges with their ground state (6 atoms, 96 k-points, further k-points of its own for the field's response): 9 s on 16 vCPUs (AMD EPYC).", "Our DFT code, RPA@r²SCAN dielectric matrix at one q-point with its ground state (6 atoms, 4 k-points, 953 empty bands, 150 eV screening cutoff): 15 s on 16 vCPUs (Intel Xeon).", "Our DFT code, DD-RSH-CAM single point (6 atoms, 50 k-points): 23 s on 16 vCPUs (Intel Xeon).", "Our DFT code, DD-RSH-CAM's screened stand-in single point with band energies (6 atoms, 50 k-points, bands at 2 k-points): 29 s on 16 vCPUs (Intel Xeon).", "Our DFT code, r²SCAN single point (6 atoms, 96 k-points): 5 s on 4 vCPUs (AMD EPYC).", "Our DFT code, HSE06 single point with band energies (6 atoms, 50 k-points, bands at 2 k-points): 14 s on 16 vCPUs (AMD EPYC).", "Our DFT code, r²SCAN single point with band energies (6 atoms, 192 k-points, bands at 4 k-points): 7 s on 4 vCPUs (AMD EPYC).", "Our DFT code, r²SCAN DFPT Γ-point phonons, permittivity and Born charges with their ground state (6 atoms, 96 k-points, further k-points of its own for the field's response): 11 s on 16 vCPUs (AMD EPYC).", "pydefect, finite-size charge corrections, 14 runs: 2 to 3 s each on 4 vCPUs, summing to 29 s.", "Its runs, timed or not, include those on the perfect crystal, and the semilocal search for the defect's structures."]}}